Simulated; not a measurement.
{"formula": "TiNi4Ga", "space_group": "C2/m", "property": "plasma frequency and Fermi velocity", "method": {"name": "r²SCAN", "program": "The DFT code and BoltzTraP2 26.3.1", "known_error": "In our tests on 28 metals, its plasma frequencies missed the measured ones by 13% in the median and were mostly too high, most of all in the magnets Fe and FeSn, at 1.7 and 2.6 times the measured."}, "notes": ["BoltzTraP2 interpolated the bands from 826 irreducible k-points. The sums over the Fermi surface are at 300 K, without spin–orbit coupling. The plasma frequency is Drude's, unscreened. All electrons are taken to have one mean free path λ, which isn't calculated. Correlations that make electrons heavier are left out."], "structure": {"cell": {"a": 8.303, "b": 3.381, "c": 5.307, "beta": 109.55}, "sites": [["Ti", "2a", 0, 0, 0], ["Ni", "4i", 0.3333, 0, 0.1663], ["Ni", "4i", 0.3355, 0, 0.6661], ["Ga", "2c", 0, 0, 0.5]], "relaxed_in": "r²SCAN", "starting_structure": "a calculated one from the Alexandria database"}, "values": {"plasma_frequency_eV": 3.79, "rms_fermi_velocity_1e5_m_per_s": 3.51, "resistivity_times_mean_free_path_1e-16_ohm_m2": 12.5, "lowest_plasma_frequency_eV": 3.38, "highest_plasma_frequency_eV": 4.16, "resistivity_times_mean_free_path_along_best_axis_1e-16_ohm_m2": 10.4, "resistivity_times_mean_free_path_along_worst_axis_1e-16_ohm_m2": 14.4}, "ground_state": {"method": "r²SCAN", "program": "dft", "energy_above_hull_meV_per_atom": 90, "magnetic_order": "none"}, "notes_on_the_results": {"notes": ["The plasma frequency is 4.16 eV along b, 3.78 at 6° from the normal to the ab plane and 3.38 at 6° from a, with a root mean square of 3.79. On their own k-mesh, these sums have 0.52 states per eV and atom at the Fermi level.", "The resistivity times λ is 10.4 × 10⁻¹⁶ Ω m² along b, 13.5 at 3° from the normal to the ab plane and 14.4 at 3° from a, with a harmonic mean of 12.5."]}, "run_times": {"this_property": ["r²SCAN single point with band energies, 2 runs (6 atoms, 672 k-points): 24 s (bands at 262 k-points) and 44 s (bands at 320 k-points) on 4 vCPUs (Intel Xeon).", "r²SCAN single point with band energies (6 atoms, 672 k-points, bands at 826 k-points): 12 s on 16 vCPUs (Intel Xeon).", "BoltzTraP2, band interpolation and Boltzmann transport, 2 runs (6 atoms, 5 bands): 4 s (262 irreducible k-points) and 7 s (826 irreducible k-points) on 4 vCPUs (AMD EPYC).", "Together these used 8.5 vCPU-minutes."]}}